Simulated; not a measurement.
{"formula": "Ba2GeIr3O12", "space_group": "R-3m", "property": "electric field gradients and quadrupole couplings", "method": {"name": "r²SCAN", "program": "dft", "known_error": "These runs use the DFT code's usual PAW data, as the ground state did."}, "notes": ["The gradients are for atoms at rest. Vzz is the tensor's principal value of largest size. A coupling is the size of eQVzz/h, for the isotope's tabulated quadrupole moment Q (Stone, IAEA, INDC(NDS)-0833, 2021). A site's number counts its element's sites in the structure's order.", "Spin–orbit coupling is left out, which can move the gradients at and beside Ir. In our tests it moved some heavy elements' by next to nothing, and Bi's in Bi₂Se₃ by over half.", "The gradients are those of the magnetic state, whose order, uneven filling of the orbitals or slight distortion can give a site a gradient or an asymmetry that the structure's symmetry forbids. Where it makes a site's atoms differ, the largest is given. An NQR line leaves out the hyperfine field of that order, which would split it.", "The gradient at Ir depends on how its open d shell is filled, which spin–orbit coupling, left out here, can change. In our tests on four salts of Fe with nearly degenerate d orbitals, the splittings were mostly 1.6 to 3 times too large.", "The remaining notes are on the crystal's structure and ground state.", "Without a U, r²SCAN can turn an insulating oxide or halide with moments into a metal.", "The magnetic orders were compared without spin–orbit coupling, which is strong on Ir, and can change which is lowest.", "r²SCAN can give a metal moments that are too large, or that the real one lacks, and can choose the wrong order."], "caution": "Some of these results are doubtful; see the notes after them.", "structure": {"cell": {"a": 7.055, "c": 16.926}, "sites": [["Ba", "6c", 0, 0, 0.3554], ["Ge", "3a", 0, 0, 0], ["Ir", "9d", 0.5, 0, 0.5], ["O", "18h", 0.1291, 0.8709, 0.9422], ["O", "18h", 0.1341, 0.8659, 0.2003]], "relaxed_in": "r²SCAN", "starting_structure": "a calculated one from the Alexandria database"}, "values": {"sites": {"Ba": {"Vzz_1e21_V_per_m2": -0.8, "asymmetry": 0.0, "isotope": "137Ba", "quadrupole_coupling_size_MHz": 4.55, "highest_NQR_line_MHz": 2.28}, "Ge": {"Vzz_1e21_V_per_m2": 0.13, "asymmetry": 0.0, "isotope": "73Ge", "quadrupole_coupling_size_MHz": 0.603, "highest_NQR_line_MHz": 0.101}, "Ir": {"Vzz_1e21_V_per_m2": -24.5, "asymmetry": 0.12, "Vzz_axis": "at 46° to its shortest bond (to O)", "isotope": "191Ir", "quadrupole_coupling_size_MHz": 482, "highest_NQR_line_MHz": 242}, "O1": {"Vzz_1e21_V_per_m2": 7.26, "asymmetry": 0.25, "isotope": "17O", "quadrupole_coupling_size_MHz": 4.49, "highest_NQR_line_MHz": 1.33}, "O2": {"Vzz_1e21_V_per_m2": 8.34, "asymmetry": 0.13, "isotope": "17O", "quadrupole_coupling_size_MHz": 5.16, "highest_NQR_line_MHz": 1.54}}}, "ground_state": {"method": "r²SCAN", "program": "dft", "energy_above_hull_meV_per_atom": 74, "magnetic_order": "antiferromagnetic"}, "notes_on_the_results": {"notes": ["Among the atoms of Ir, Vzz lies along 3 different directions.", "By Löwdin's projections in the DFT code, Ir's d orbitals hold 6.69 electrons, and dxy + dx²−y² − (dxz + dyz)/2 − dz² is −0.38, with z along the axis of Vzz. These counts move charge from anions to cations, so they compare only between sites with like neighbours, and to about 0.03 electron. A positive imbalance makes Vzz more positive, but uneven p orbitals, which aren't counted, often outweigh it.", "The gradient at Ir is less sure than the known error says.", "At Ba, Ge, O1 and O2, a coarser mesh of k-points may change the gradient by up to a quarter, or by 0.04 × 10²¹ V/m² where it is small.", "The remaining notes are on the crystal's structure and ground state.", "We don't give the band gap with spin–orbit coupling, which is in doubt."]}, "run_times": {"this_property": ["r²SCAN single point with electric field gradients (36 atoms, 242 k-points, spin-polarised): 69 s on 16 vCPUs (Intel Xeon).", "r²SCAN single point with electric field gradients on a coarser k-mesh as a check (36 atoms, 108 k-points, spin-polarised): 2.4 min on 4 vCPUs (Intel Xeon).", "r²SCAN single point (36 atoms, 242 k-points, spin-polarised): 50 s on 16 vCPUs (AMD EPYC).", "Together these used 41 vCPU-minutes."]}}